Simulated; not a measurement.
{"formula": "Fe2GeO4", "space_group": "I4_1/a", "property": "surface energy and band edges", "of": {"face": "(1 0 1)", "terminations": ["Ge, with 4 O at 0.58 Å beneath it as cut", "Fe, with Ge at 0.61 Å beneath it as cut"]}, "method": {"name": "r²SCAN+U (U = 2.5 eV on Fe) on a slab", "program": "dft"}, "notes": ["Those differ slightly, which adds to the error of any difference between the runs, and can by itself fail a check.", "The cut breaks 9.7 Fe–O (2.11 to 2.16 Å) and 6.5 Ge–O (1.78 Å) bonds per nm², for the two new faces together.", "The slab's two sides differ, so its energy and stress are their means, and any pair of numbers is in the order of the terminations.", "With a U, the d or f electrons at a face may have several states, and no other was sought.", "The slab is bare and stoichiometric. A learned potential (PET-OMat) chose its cut.", "The remaining notes are on the crystal's structure and ground state.", "In our tests on oxides, the gap in r²SCAN with a U missed measured ones by 0.5 eV on average, and was about as often too wide as too narrow.", "r²SCAN+U can choose the wrong magnetic order, or give one to a crystal that really has none.", "With a U, an order of the d orbitals can distort a crystal far more than it really does."], "caution": "Some of these results are doubtful; see the notes after them.", "structure": {"origin_choice": 2, "cell": {"a": 5.953, "c": 8.469}, "sites": [["Fe", "8c", 0, 0, 0], ["Ge", "4b", 0, 0.25, 0.625], ["O", "16f", 0.0054, 0.0062, 0.7463]], "relaxed_in": "r²SCAN+U (U = 2.5 eV on Fe)", "starting_structure": "a measured one from the Crystallography Open Database", "slab": {"atoms": 140, "thickness_A": 24.4, "surface_cell": {"a": 5.97, "b": 10.31, "gamma": 89.8}}}, "values": {"mean_surface_energy_J_per_m2": null, "ionisation_energy_eV": null, "electron_affinity_eV": null}, "ground_state": {"method": "r²SCAN+U", "program": "dft", "energy_above_hull_meV_per_atom": 0, "magnetic_order": "antiferromagnetic"}, "notes_on_the_results": {"notes": ["As cut, the slab has an electric field inside, from a polar cut or from charge that passes between its sides, and it wasn't relaxed. Another termination of this face needn't have one. Such a field tilts a slab's levels, and makes its energy depend on its thickness. So its figures are unreliable, and none is given as a value.", "The remaining notes are on the crystal's structure and ground state.", "The crystal's structure is within 0.1 Å of space group Fd-3m.", "The crystal's relaxation began in space group Fd-3m with 14 atoms in the primitive cell, and didn't keep that symmetry.", "Learned potentials relaxed some other structures of this formula and put them higher, and DFT didn't calculate them, so one may still be lower.", "The lowest calculated mixture of competing phases rests on the fitted energy of Fe, with which that metal's compounds are usually off by 0.1 eV for each of its atoms, and seldom by over 0.3. Alloys and other metal-rich compounds of Fe are left out in r²SCAN+U, and one of them might lower the mixture."], "on_the_method": {"known_error": "None applies, since it gives no value."}}, "run_times": {"this_property": ["The learned potential PET-OMat, first guess at the structure, which DFT may not use (28 atoms): 8 s on 4 vCPUs (Intel Xeon).", "The learned potential PET-OMat, screening and relaxations of candidate slabs, 4 runs: from 91 s (at most 96 atoms, 1 face) to 7.9 min (at most 200 atoms, 7 faces) on 16 vCPUs (AMD EPYC), summing to 16 min.", "r²SCAN+U single point, 28 runs (spin-polarised): from 18 s (28 atoms, 54 k-points) to 31 min (140 atoms, 8 k-points, cell with vacuum) on 16 vCPUs (AMD EPYC), summing to 2.7 h.", "r²SCAN+U single point, 2 runs (140 atoms, spin-polarised, cell with vacuum): 63 min (49 k-points) and 1.9 h (60 k-points) on 32 vCPUs.", "r²SCAN+U relaxation in a fixed cell, 16 runs (spin-polarised): from 84 s (28 atoms, 40 k-points, 5 steps) to 23 min (84 atoms, 6 k-points, cell with vacuum, 13 steps) on 16 vCPUs (AMD EPYC), summing to 2.6 h.", "r²SCAN+U single point with band energies, 6 runs (spin-polarised): from 15 s (28 atoms, 30 k-points, bands at 1 k-point) to 20 min (140 atoms, 16 k-points, bands at 20 k-points, cell with vacuum) on 16 vCPUs (AMD EPYC), summing to 62 min.", "HSE06 single point with band energies (28 atoms, 30 k-points, bands at 3 k-points, spin-polarised): 2.8 min on 16 vCPUs (AMD EPYC).", "PBEsol+U single point, 2 runs (28 atoms, 8 k-points, spin-polarised): 8 to 13 s each on 4 vCPUs (Intel Xeon).", "PBEsol+U search for the lowest filling of the orbitals (28 atoms, 8 k-points, spin-polarised, light settings): 75 s on 4 vCPUs (Intel Xeon).", "HSE06 single point with band energies (28 atoms, 30 k-points, bands at 3 k-points, spin-polarised): 12 min on 16 vCPUs (AMD EPYC).", "HSE06 single point, with its SCF unconverged, 2 runs (84 atoms, 4 k-points, spin-polarised, cell with vacuum): 24 to 35 min each on 32 vCPUs (AMD EPYC).", "HSE06 single point, with its SCF unconverged, 4 runs (56 atoms, 9 k-points, spin-polarised, cell with vacuum): 9.7 to 21 min each on 16 vCPUs (AMD EPYC), summing to 61 min.", "r²SCAN+U single point (84 atoms, 100 k-points, spin-polarised, cell with vacuum): 3.4 h on 32 vCPUs (Intel Xeon).", "Together these used 358 vCPU-hours.", "These runs were for 7 cuts of its faces together."]}}